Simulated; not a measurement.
{"formula": "Zr3Pd2PtIn3", "space_group": "P-62m", "property": "surface energy and work function", "of": {"face": "(1 1 -2 0)", "terminations": ["half a plane of In, with Pd2Pt at 1.01 Å beneath it as cut", "half a plane of In, with In at 0.70 Å beneath it as cut"]}, "method": {"name": "r²SCAN on a slab", "program": "dft", "known_error": "In our r²SCAN tests, work functions were 0.2 eV too low on average and up to 0.7 (37 faces of 16 crystals), and five elements' mean surface energies within 21% of measurement; compounds' are untested."}, "notes": ["The surface stress is rough: in our test on one face of a metal, it went from 0.8 to 1.9 N/m with the mesh and the thickness.", "The cut leaves half of one plane on each side, and a face that ends in a whole plane can have very different values.", "The slab's two sides differ, so its energy and stress are their means, and any pair of numbers is in the order of the terminations.", "The slab is bare and stoichiometric. A learned potential (PET-OMat) chose its cut and starting positions, from which r²SCAN relaxed it, with its middle held. A reconstruction may have been missed, and no other thickness was tried.", "The values leave out spin–orbit coupling."], "values": {"mean_surface_energy_J_per_m2": 1.8, "work_function_eV": [4.38, 4.2], "mean_tensile_surface_stress_averaged_over_directions_N_per_m": 2.7, "outer_atoms_move_out_from_slab_middle_A": [{"In": -0.01}, {"In": 0.01}]}, "structure": {"cell": {"a": 7.465, "c": 3.648}, "sites": [["Zr", "3f", 0.3937, 0, 0], ["Pd", "2d", "1/3", "2/3", 0.5], ["Pt", "1a", 0, 0, 0], ["In", "3g", 0.7288, 0, 0.5]], "relaxed_in": "r²SCAN", "starting_structure": "a calculated one from the Open Quantum Materials Database", "slab": {"atoms": 54, "thickness_A": 11.2, "surface_cell": {"a": 3.65, "b": 25.86, "gamma": 90.0}}}, "ground_state": {"method": "r²SCAN", "program": "dft", "energy_above_hull_meV_per_atom": 40, "magnetic_order": "none"}, "notes_on_the_results": {"notes": ["The cut breaks 17.0 Zr–In (3.10 to 3.18 Å), 8.5 Pd–In (2.75 Å), 8.5 Zr–Pd (2.93 Å), 4.2 Pt–In (2.72 Å) and 2.1 Zr–Pt (2.94 Å) bonds per nm², for the two new faces together.", "Another cut of this face gives 1.73 J/m², as the mean of its two sides."]}, "run_times": {"this_property": ["The learned potential PET-OMat, first guess at the structure, which DFT may not use (9 atoms): 13 s on 4 vCPUs (AMD EPYC).", "The learned potential PET-OMat, screening and relaxations of candidate slabs, 3 runs (at most 112 atoms): from 49 s (1 face) to 4.0 min (10 faces) on 16 vCPUs (AMD EPYC), summing to 5.8 min.", "r²SCAN relaxation in a fixed cell, 6 runs (cell with vacuum): from 21 s (18 atoms, 50 k-points, 6 steps) to 6.9 min (72 atoms, 15 k-points, 6 steps) on 16 vCPUs, summing to 12 min.", "r²SCAN single point, 9 runs: from 20 s (18 atoms, 120 k-points, cell with vacuum) to 6.5 min (72 atoms, 28 k-points, cell with vacuum) on 16 vCPUs, summing to 21 min.", "r²SCAN single point, 3 runs (9 atoms): from 3.9 min (1,225 k-points) to 4.0 min (1,320 k-points) on 4 vCPUs (Intel Xeon), summing to 12 min.", "Together these used 11 vCPU-hours.", "These runs were for 6 cuts of its faces together."]}}